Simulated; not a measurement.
{"formula": "HfNi4Pd", "space_group": "F-43m", "property": "plasma frequency and Fermi velocity", "method": {"name": "r²SCAN", "program": "The DFT code and BoltzTraP2 26.3.1", "known_error": "In our tests on 28 metals, its plasma frequencies missed the measured ones by 13% in the median and were mostly too high, most of all in the magnets Fe and FeSn, at 1.7 and 2.6 times the measured."}, "notes": ["BoltzTraP2 interpolated the bands from 220 irreducible k-points. The sums over the Fermi surface are at 300 K, without spin–orbit coupling. The plasma frequency is Drude's, unscreened. All electrons are taken to have one mean free path λ, which isn't calculated. Correlations that make electrons heavier are left out.", "These are the figures of the magnetic order that is given, and can change much with that order."], "caution": "The crystal's structure or ground state is in some doubt; see the notes after the results.", "values": {"plasma_frequency_eV": 3.11, "rms_fermi_velocity_1e5_m_per_s": 2.29, "resistivity_times_mean_free_path_1e-16_ohm_m2": 14.2, "spin_polarisation_of_current_percent": -13}, "structure": {"cell": {"a": 6.709}, "sites": [["Hf", "4a", 0, 0, 0], ["Ni", "16e", 0.6243, 0.6243, 0.6243], ["Pd", "4c", 0.25, 0.25, 0.25]], "relaxed_in": "r²SCAN", "starting_structure": "a calculated one from the Open Quantum Materials Database"}, "ground_state": {"method": "r²SCAN", "program": "dft", "energy_above_hull_meV_per_atom": 0, "magnetic_order": "ferromagnetic"}, "notes_on_the_results": {"notes": ["The mean plasma frequency is 2.05 eV for the majority spin and 2.34 eV for the minority spin, which add in squares. In these sums the two spins have 0.15 and 0.73 states per eV and atom, with root-mean-square velocities of 3.63 and 1.89 × 10⁵ m/s. With one relaxation time, the current's spin polarisation is 13%, in favour of the minority spin.", "The remaining notes are on the crystal's structure and ground state.", "DFT often gives a metal weak moments that the real one lacks, so this one's may not be real."]}, "run_times": {"this_property": ["r²SCAN single point with band energies, 2 runs (6 atoms, 11×11×11 k-mesh, spin-polarised): 33 s (bands at 45 k-points) and 55 s (bands at 104 k-points) on 4 vCPUs (AMD EPYC).", "r²SCAN single point with band energies, 3 runs (6 atoms, 11×11×11 k-mesh, spin-polarised): from 18 s (bands at 220 k-points) to 23 s (bands at 320 k-points) on 16 vCPUs (AMD EPYC), summing to 62 s.", "BoltzTraP2, band interpolation and Boltzmann transport, 3 runs (6 atoms, 13 bands): from 8 s (45 irreducible k-points) to 9 s (220 irreducible k-points) on 4 vCPUs (AMD EPYC), summing to 26 s.", "Together these used 24 vCPU-minutes."]}}